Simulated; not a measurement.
{"subject": "2H-WSe₂ with N on 1% of the Se sites (3.2×10²⁰ cm⁻³)", "series": ["Dopants on 1% of the Se sites of 2H-WSe₂ (3.2×10²⁰ cm⁻³)", "N on Se in 2H-WSe₂"], "host": {"name": "2H-WSe₂", "space_group": "P6_3/mmc", "conventional_vectors_ang": {"a": [3.3, 0.0, 0.0], "b": [-1.65, 2.858, 0.0], "c": [0.0, 0.0, 13.151]}, "about": "Its lattice was relaxed beforehand in our DFT code, with r²SCAN+rVV10. It's the bulk layered crystal, and not a monolayer. Where the cell has several layers, only one holds a dopant.", "conduction_edge_at": "0.54 of the way from Γ to K", "valence_edge_at": "Γ"}, "cell": {"about": "One neutral dopant in a periodic cell with the undoped lattice, so the dopants form an ordered array, all of them substitutional, with no pairs, clusters or compensating defects. It doesn't show whether so much can be dissolved, or how much of it would be active in a real sample. In particular, one neutral dopant can't form a negative DX centre by taking another's electron.", "formula": "W50Se99N", "nearest_dopants_apart_ang": 13.2, "vectors_ang": [[0.0, 0.0, 13.151], [16.5, 0.0, 0.0], [8.25, 14.29, 0.0]]}, "structure": {"method": "r²SCAN+rVV10 in VASP 6.6.1 (our patched build), on a k-mesh of 3×3×3, through Γ, with our own optimiser. PBEsol first relaxed 6 starts with no symmetry in a cell of 72 atoms: the dopant on its site, with its neighbours moved out or in, with a bond broken in either of two ways, and shaken. r²SCAN+rVV10 then relaxed the lowest few there, each with the symmetry that it nearly had, and the best once more with no symmetry and a bond stretched. The lowest, and up to three others that might be lower at this concentration, were then relaxed in this cell. A form with less symmetry is taken only if it's lower by about 0.03 eV. In r²SCAN+rVV10, a dopant whose valence differs from the replaced atom's began with a moment, and unless one is given lost it, or was lower without it. A hybrid's own relaxation, which wasn't run, might trap a carrier that this leaves free.", "site": "Se site, beside 3 W", "point_group": "3m", "keeps_the_site's_symmetry": true, "dopant's_move_ang": 0.75, "bonds_ang": ["W 2.011", "W 2.011", "W 2.011"], "moment_bohr_magnetons": 0.73, "the_replaced_atom's_bonds_ang": ["W 2.533", "W 2.533", "W 2.533"], "atoms_near_the_dopant_ang": ["N 0.000 0.000 0.000", "W -1.529 -0.883 0.963", "W 0.000 1.765 0.963", "W 1.529 -0.883 0.963", "Se 0.000 0.000 2.817", "Se 1.608 2.795 -0.735", "Se -1.617 -2.790 -0.735", "Se 3.224 -0.005 -0.735", "Se 1.617 -2.790 -0.735", "Se -3.224 -0.005 -0.735", "Se -1.608 2.795 -0.735", "W 3.294 1.902 0.920", "W 0.000 -3.803 0.920", "W -3.294 1.902 0.920", "Se 1.638 2.855 2.581", "Se -1.653 -2.846 2.581", "Se 3.292 -0.009 2.581", "Se 1.653 -2.846 2.581", "Se -3.292 -0.009 2.581", "Se -1.638 2.855 2.581"]}, "lattice_strain": {"method": "r²SCAN+rVV10 in VASP 6.6.1 (our patched build): the doped cell's stress, less the undoped cell's and corrected for the plane waves' cutoff and the forces left on its atoms, over the host's stiffness. This is the strain that would free the cell, to first order, averaged over the dopant's orientations. It includes the free carriers' own effect. The bands below are at the undoped lattice, and the gap's further change is the undoped host's under this strain, in r²SCAN+rVV10.", "known_error": "Against measured lattices, for 17 dopants in Si, Ge, diamond, GaAs, GaSb and two oxides, the median error in the strain over the dopants' density was 0.25 Å³, or 9%, with every sign right, which passed our check. In those oxides, Nb's in SrTiO₃ was 1% too large, and Sn's in In₂O₃ 37% too small. It has no layered host.", "mean_linear_strain_percent": -0.089, "by_axis_percent": {"across c": -0.094, "along c": -0.08}, "linear_strain_over_the_dopants'_density_ang3": -2.77, "gap's_further_change_eV": -0.003}, "bands": {"method": "Each method is a self-consistent run in VASP 6.6.1 (our patched build) on the structure above, with a Gaussian smearing of 0.08 eV and no spin–orbit coupling. Our own script unfolds its orbitals by projecting them on the host's Bloch states. A doped cell's band edge is where most of the weight of the host's edge state has gone, so the dopant's own states may lie in the gap beyond it. Where the dopant splits degenerate states, an edge or valley is the mean of those that fold onto one k-point of the cell. Changes are from the same cell with no dopant, and an edge's own shift is against the mean potential at the cores of the host's atoms beyond the dopant's neighbours. A share on an atom is that of the weight within all the atoms' spheres. Carriers count as free where over half of their orbital (or 35%, if that gives a whole number of them) lies on the host's few states nearest the edge, or nearly all on its nearest dozen, and the edge itself holds some. Two filled orbitals that share one such state evenly count as one. The plane waves reach 430 eV, with the PAW files N_GW, Se_GW and W_sv. Levels are from the doped cell's valence edge, and their ranges are over the k-points that were run. The dopant's own are the states with over a quarter of their weight on it, within the energies that were looked at. For these levels, an edge that isn't well defined is taken as the undoped cell's, aligned by the potential at the cores, or, in a cell with no free carriers or partly filled band, as its lowest empty level, if that is higher.", "known_error": "Which of a dopant's carriers are bound, and its own levels, weren't checked against measurements, and one dopant in a cell can't be a mixture of charge states. Mo on 6.25% of In₂O₃'s In sites has no free electrons here in HSE06, though measured Mo-doped films have 2 to 5×10²⁰ cm⁻³. In our tests on F in ZnO and Al in Si, a cutoff of 620 eV with finer grids moved the meta-GGAs' change of gap, Fermi level and mass by at most 1%. For Al in 54 atoms of Si, a finer k-mesh moved HSE06's by 3%, 1% and under 1%. The array's shape matters. For 147 dopants in two shapes of cell, scaled to one concentration, r²SCAN's change of gap differed by a median of 0.012 eV (28% of it), and for one in ten by over 0.04 eV, or more than its own size.", "r²SCAN, a meta-GGA": {"k_mesh": "3×3×3, through Γ", "spin": "It was started with a moment, and the array's moments are all parallel. An edge's level is the two spins' mean.", "outcome": "The dopant mixes so strongly with the host's valence band that its holes are neither clearly free nor clearly bound, so they are given no number, Fermi level or mass.", "moment_bohr_magnetons": {"cell": 0.75, "in_the_dopant's_sphere": 0.12, "in_its_neighbours'": 0.05}, "undoped_gap_eV": 1.136, "conduction_edge": {"shift_eV": 0.033, "weight_kept_percent": 96, "on_the_dopant_percent": 0.1, "minority_spin_over_majority_eV": 0.007}, "valence_edge": {"note": "It isn't well defined, since the dopant spreads its weight over levels that lie well apart.", "split_in_the_minority_spin_between": [{"shift_eV": -0.285, "weight_percent": 31}, {"shift_eV": 0.189, "weight_percent": 66}]}, "next_valleys": [{"band": "conduction", "at": "0.25 of the way from K to H", "from_the_edge_when_undoped_eV": 0.256, "change_eV": -0.027}, {"band": "valence", "at": "K", "from_the_edge_when_undoped_eV": 0.224, "change_eV": null}], "impurity_bands_in_the_gap": [{"spin": "minority", "mean_eV": 0.12, "range_eV": [0.09, 0.19], "filled_percent": 13, "on_the_dopant_percent": 11, "on_its_neighbours_percent": 14, "can_hold_electrons": 1}], "energies_looked_at_eV": [-1.1, 2.2]}, "TASK, a meta-GGA made for band gaps": {"k_mesh": "3×3×3, through Γ", "spin": "It was started with a moment, and the array's moments are all parallel. An edge's level is the two spins' mean.", "outcome": "The dopant mixes so strongly with the host's valence band that its holes are neither clearly free nor clearly bound, so they are given no number, Fermi level or mass.", "moment_bohr_magnetons": {"cell": 0.81, "in_the_dopant's_sphere": 0.13, "in_its_neighbours'": 0.05}, "undoped_gap_eV": 1.395, "conduction_edge": {"shift_eV": 0.032, "weight_kept_percent": 96, "on_the_dopant_percent": 0.1, "minority_spin_over_majority_eV": 0.01}, "valence_edge": {"note": "It isn't well defined, since the dopant spreads its weight over levels that lie well apart.", "split_in_the_minority_spin_between": [{"shift_eV": -0.285, "weight_percent": 32}, {"shift_eV": 0.214, "weight_percent": 65}]}, "next_valleys": [{"band": "conduction", "at": "0.25 of the way from K to H", "from_the_edge_when_undoped_eV": 0.186, "change_eV": -0.027}, {"band": "valence", "at": "K", "from_the_edge_when_undoped_eV": 0.222, "change_eV": null}], "impurity_bands_in_the_gap": [{"spin": "minority", "mean_eV": 0.14, "range_eV": [0.11, 0.21], "filled_percent": 10, "on_the_dopant_percent": 11, "on_its_neighbours_percent": 14, "can_hold_electrons": 1}], "energies_looked_at_eV": [-1.1, 2.4]}, "LAK, a meta-GGA made for gaps and bonding": {"k_mesh": "3×3×3, through Γ", "spin": "It was started with a moment, and the array's moments are all parallel. An edge's level is the two spins' mean.", "outcome": "The dopant mixes so strongly with the host's valence band that its holes are neither clearly free nor clearly bound, so they are given no number, Fermi level or mass.", "moment_bohr_magnetons": {"cell": 0.89, "in_the_dopant's_sphere": 0.13, "in_its_neighbours'": 0.06}, "undoped_gap_eV": 1.201, "conduction_edge": {"shift_eV": 0.033, "weight_kept_percent": 96, "on_the_dopant_percent": 0.1, "minority_spin_over_majority_eV": 0.012}, "valence_edge": {"note": "It isn't well defined, since the dopant spreads its weight over levels that lie well apart.", "split_in_the_minority_spin_between": [{"shift_eV": -0.288, "weight_percent": 32}, {"shift_eV": 0.217, "weight_percent": 65}]}, "gap_between_the_cell's_filled_and_empty_bands_at_the_k_points_run_eV": 0.048, "next_valleys": [{"band": "conduction", "at": "0.25 of the way from K to H", "from_the_edge_when_undoped_eV": 0.261, "change_eV": -0.027}, {"band": "valence", "at": "K", "from_the_edge_when_undoped_eV": 0.222, "change_eV": null}], "impurity_bands_in_the_gap": [{"spin": "minority", "mean_eV": 0.15, "range_eV": [0.12, 0.22], "filled_percent": 6, "on_the_dopant_percent": 11, "on_its_neighbours_percent": 14, "can_hold_electrons": 1}], "energies_looked_at_eV": [-1.1, 2.3]}, "no_result": {"HSE06": "It wasn't run in this cell."}}, "run_times": ["PBEsol relaxation of a doped cell in VASP, 6 runs (72 atoms): 367 to 1,323 s each on 16 vCPUs (AMD EPYC).", "r²SCAN+rVV10 relaxation of a doped cell in VASP, 4 runs (72 to 150 atoms): 1,702 to 10,246 s each on 32 vCPUs (AMD EPYC, Intel Xeon).", "r²SCAN bands of the doped cell in VASP (150 atoms): 8,254 s on 32 vCPUs (Intel Xeon).", "r²SCAN bands of the undoped cell in VASP (150 atoms): 2,833 s on 32 vCPUs (Intel Xeon).", "TASK bands of the doped cell in VASP (150 atoms): 7,383 s on 32 vCPUs (AMD EPYC).", "TASK bands of the undoped cell in VASP (150 atoms): 4,703 s on 32 vCPUs (AMD EPYC).", "LAK bands of the doped cell in VASP (150 atoms): 9,691 s on 32 vCPUs (AMD EPYC).", "LAK bands of the undoped cell in VASP (150 atoms): 3,557 s on 32 vCPUs (AMD EPYC).", "r²SCAN+rVV10 stress of the doped cell in VASP (150 atoms): 16,928 s on 32 vCPUs (AMD EPYC).", "r²SCAN+rVV10 stress of the undoped cell in VASP (150 atoms): 4,745 s on 32 vCPUs (AMD EPYC)."]}